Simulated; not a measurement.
{"formula": "Ag2ZrS3", "space_group": "C2/m", "property": "elastic stiffness", "method": {"name": "r²SCAN, from the stresses under strains of about 1% with the atoms relaxed, at 0 K", "program": "dft", "known_error": "In our tests of r²SCAN on semiconductors and insulators without moments, the bulk modulus was typically 6% from the measured one (167 crystals), and the shear modulus 4%, mostly too high (57)."}, "notes": ["The constants are the independent ones, in Voigt's notation, with x along a and y in the plane of a and b.", "The first three moduli are a polycrystal's, as Hill's means of Reuss's and Voigt's bounds, and they give the sound speeds and the Debye temperature. The hydrostatic bulk modulus is a single crystal's, in the limit of zero pressure. The minimum conductivity is Cahill's estimate of what vibrations alone would carry in the same solid fully disordered, at high temperature, and isn't the crystal's.", "An elastically stable crystal can still have unstable vibrations.", "The remaining notes are on the crystal's structure and ground state.", "r²SCAN puts Cu's and Ag's filled d levels too high, so such a compound's gap is typically 0.6 to 1.1 eV too narrow, and can close."], "caution": "Some of these results are doubtful; see the notes after them.", "structure": {"cell": {"a": 19.239, "b": 3.828, "c": 7.066, "beta": 90.96}, "sites": [["Ag", "4i", 0.0228, 0, 0.3092], ["Ag", "4i", 0.3088, 0, 0.0269], ["Zr", "4i", 0.3458, 0, 0.5637], ["S", "4i", 0.1054, 0, 0.6354], ["S", "4i", 0.2364, 0, 0.3055], ["S", "4i", 0.4174, 0, 0.8519]], "relaxed_in": "r²SCAN", "starting_structure": "a calculated one from the Open Quantum Materials Database"}, "values": {"bulk_modulus_GPa": 38.6, "shear_modulus_GPa": 10.5, "young_modulus_GPa": 28.8, "poisson_ratio": 0.38, "elastically_stable": true, "elastic_constants_GPa": {"C11": 105, "C12": 45.9, "C13": 35.4, "C22": 89.3, "C23": 28.1, "C33": 50.0, "C44": 4.1, "C55": 24.6, "C66": 5.5, "C15": -19.2, "C25": -15.2, "C35": -22.9, "C46": -3.2}, "density_g_per_cm3": 5.15, "hydrostatic_bulk_modulus_GPa": 25.6, "bulk_modulus_bounds_GPa": [25.6, 51.5], "shear_modulus_bounds_GPa": [5.1, 15.8], "universal_anisotropy_index": 11, "bulk_over_shear_modulus": 3.68, "young_moduli_along_x_y_z_GPa": [70.5, 64.9, 24.5], "linear_compressibilities_along_x_y_z_per_TPa": [2.97, 5.99, 30.1], "longitudinal_sound_speed_km_per_s": 3.19, "transverse_sound_speed_km_per_s": 1.43, "mean_sound_speed_km_per_s": 1.61, "debye_temperature_K": 172, "minimum_lattice_thermal_conductivity_W_per_m_K": 0.43}, "ground_state": {"method": "r²SCAN", "program": "dft", "energy_above_hull_meV_per_atom": 29, "magnetic_order": "none"}, "notes_on_the_results": {"notes": ["The crystal is so anisotropic that its polycrystal's moduli are only a rough guide."]}, "run_times": {"this_property": ["r²SCAN relaxation in a fixed cell for the elastic constants, 9 runs (12 atoms, 80 k-points): from 10 s (4 steps) to 20 s (6 steps) on 16 vCPUs (AMD EPYC), summing to 2.3 min."]}}